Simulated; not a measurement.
{"formula": "CaTe3O8", "space_group": "C2/c", "property": "point defect", "of": {"defect": "S on O's site", "site": ["O", "8f", 0.0989, 0.2415, 0.118]}, "method": {"name": "HSE06 supercell at one k-point, with the atoms held where r²SCAN left them after a search in PBEsol, and corrected for its size", "program": "VASP 6.6.1, with our DFT code for the band gap and the permittivities, and pydefect 0.10.1 for the correction", "known_error": "This sort of defect wasn't checked systematically, but donors' levels deeper than 0.1 eV were 0.3 eV from measured ones on average, and anion vacancies' 0.5 eV."}, "notes": ["An electron that might trap itself beside it wasn't sought. Only the nearest neighbours are listed, so longer bonds may be left out.", "The remaining notes are on the crystal's structure and ground state.", "The gap in r²SCAN is typically 20 to 30% too narrow, by our tests."], "caution": "Some of these results are doubtful; see the notes after them.", "values": {"host_band_gap_eV": 3.7, "stable_charges": null, "transition_levels": [{"charges": "+4/0", "above_valence_band_eV": 1.54, "below_conduction_band_eV": 2.15}, {"charges": "0/-2", "above_valence_band_eV": null, "below_conduction_band_eV": null}]}, "structure": {"cell": {"a": 12.58, "b": 5.693, "c": 10.031, "beta": 115.74}, "sites": [["Ca", "4e", 0, 0.4382, 0.25], ["Te", "4a", 0, 0, 0], ["Te", "8f", 0.2161, 0.0881, 0.858], ["O", "8f", 0.0804, 0.2181, 0.6619], ["O", "8f", 0.0989, 0.2415, 0.118], ["O", "8f", 0.1047, 0.0917, 0.4078], ["O", "8f", 0.1842, 0.3954, 0.9104]], "relaxed_in": "r²SCAN", "starting_structure": "a measured one from the Crystallography Open Database"}, "ground_state": {"method": "r²SCAN", "program": "our DFT code", "energy_above_hull_meV_per_atom": 0, "magnetic_order": "none"}, "notes_on_the_results": {"notes": ["Charges from +4 to −2 were calculated, in a supercell of 72 atoms whose images lie 10.0 Å apart. There, at one mean-value k-point, away from Γ, VASP relaxed 26 defect structures with PBEsol, and then, with r²SCAN, the best at each charge that the defect held. A relaxation stops, often at its first step in the second functional, once it is predicted to gain under 4 meV more in the first or 8 meV in the second, and that gain is counted. One that runs out of steps may have up to 50 meV left. The size correction (after Kumagai and Oba) uses a static permittivity of 12 to 32 by axis. Of three sites it is on the one that is lowest at a charge of 0, by 0.03 and 0.13 eV in PBEsol. Its other charges were started only there, and on another site its levels may differ. Of the four sites that O has, only three were calculated.", "VASP then ran HSE06 on eight of the defect's structures and on the perfect cell, with the atoms held. Those are the states that were stable in r²SCAN or might become so, and the hybrid hasn't tested any other charge. The valence-band top is the perfect cell's highest level, moved by r²SCAN's step from its k-point to the true top, and the gap of 3.7 eV is HSE06's by our DFT code. These values leave out spin–orbit coupling, which narrows the ground state's gap by 0.04 eV.", "The study in r²SCAN has these doubts. At a charge of −2, but for the move of the conduction-band bottom to HSE06's, electrons are bound hardly more deeply than in the perfect crystal, if at all, and may lie on the host. So that charge isn't counted. Whether a charge more negative than 0 is stable isn't known, since that turns on an energy that this method can't give. The hybrid ran only on its structures, so a level beside a charge of −2 isn't settled here either.", "As the Fermi level rises through the gap, the defect's charge seems to go from +4 to 0, then −2. (+4/0) lies 1.54 eV above the valence-band top and 2.15 eV below the conduction-band bottom. It takes more than one electron at once (negative U), and there the charge +3 lies 0.58 eV higher, +2 lies 0.42 eV higher and +1 lies 0.74 eV higher. (0/−2) isn't settled, and came out 2.69 eV above the valence-band top and 1.01 eV below the conduction-band bottom. It takes more than one electron at once (negative U), and there the charge −1 lies 0.50 eV higher.", "Counting from the valence-band top, the study from r²SCAN's energies, in the same gap, has (+4/0) at 1.39 eV; (0/−2) at 2.71 eV. Not all of that study's levels are settled.", "At a charge of 0, it has 2 Te at 2.32 to 2.54 Å and 1 Ca at 2.67 Å, where O had 2 Te at 1.89 to 2.43 Å and 1 Ca at 2.45 Å, and lies 0.4 Å off the site. At a charge of −2, it has 2 Te at 2.33 to 2.53 Å, 1 Ca at 2.67 Å and 1 O at 2.82 Å, where O had 2 Te at 1.89 to 2.43 Å, 1 Ca at 2.45 Å and 1 O at 2.60 Å, and lies 0.3 Å off the site, and one O atom has moved 0.9 Å away from the defect's site. At a charge of +4, it has 3 O at 1.48 to 1.66 Å, where O had 1 Te at 1.89 Å (of which 1 Te is now 2.96 Å away), and lies 1.9 Å off the site, and one O atom has moved 1.6 Å off its site.", "At a charge of +4, HSE06 leaves a force of 0.9 eV/Å, net of any in the perfect cell, on an atom, so that state might gain up to some tenths of an eV by relaxing.", "At a charge of 0 at least one starting structure didn't settle, or rearranged the whole cell, and is left out.", "HSE06 often makes so wide a gap too narrow, by a few tenths of an eV or, in the widest, by over 2 eV, so levels may lie further from one edge or both than is given, and one just inside the true gap may be missed.", "The remaining notes are on the crystal's structure and ground state.", "An estimate puts this formula's other structure higher. It rests on a stored DFT result in our DFT code's r²SCAN+rVV10, shifted by a fit to the scale of our DFT code's r²SCAN. Only the shift depends on a structure that a learned potential relaxed."]}, "run_times": {"this_property": ["Our DFT code, r²SCAN single point (24 atoms, 30 k-points): 16 s on 4 vCPUs (Intel Xeon).", "Our DFT code, HSE06 single point with band energies (24 atoms, 30 k-points, bands at 7 k-points): 4.0 min on 16 vCPUs (AMD EPYC).", "Our DFT code, r²SCAN single point with band energies (24 atoms, 60 k-points, bands at 4 k-points): 22 s on 4 vCPUs (AMD EPYC).", "Our DFT code, r²SCAN DFPT Γ-point phonons, permittivity and Born charges with their ground state (24 atoms, 30 k-points, further k-points of its own for the field's response): 2.4 min on 4 vCPUs (Intel Xeon 6975P-C).", "pydefect, finite-size charge corrections, 46 runs: 2 to 6 s each on 4 vCPUs, summing to 2.6 min.", "Its runs, timed or not, include those on the perfect crystal, and the semilocal search for the defect's structures."]}}